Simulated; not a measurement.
{"formula": "SiAsS", "space_group": "P-1", "property": "refractive index and optical absorption", "method": {"name": "r²SCAN+rVV10 by independent particles, moved to HSE06's gap, without excitons, local fields, phonons or spin–orbit coupling", "program": "dft", "known_error": "In our tests on 54 crystals with direct gaps over 1.2 eV, it missed the refractive index measured below the gap by 3% on average, while Abbe numbers were about a quarter too high, and absorption near the edge was often only half the measured."}, "notes": ["Local fields would lower the index and the absorption most for light polarised perpendicular to its layers. In our tests on four layered semiconductors, that index less the one within the layers was 0.2 to 0.6 too high, so a large birefringence may be half the real one, and a small one many times too small or of the wrong sign.", "The onsets share the error of HSE06's gap. In our tests on 150 semiconductors to which it gave 1 to 4 eV, HSE06 missed the measured gap by 0.3 eV on average, and was up to about 1 eV too narrow in ionic ones.", "Coordinates of k are in the reciprocal axes of the conventional cell.", "The remaining notes are on the crystal's structure and ground state.", "The gap in r²SCAN+rVV10 is typically 20 to 30% too narrow, by our tests."], "values": {"refractive_index_at_long_wavelengths": 2.65, "electronic_permittivity": 7.04, "refractive_index_at_589_nm": 2.87, "refractive_index_at_589_nm_by_polarisation": {"nearly perpendicular to the ab plane": 2.61, "at 7° from b": 2.91, "at 10° from a": 3.07}, "birefringence_at_long_wavelengths": 0.319, "birefringence_at_589_nm": 0.462, "abbe_number": null, "onset_of_direct_absorption_at_1_per_μm_eV": 2.55, "onset_above_band_gap_eV": 0.61, "onset_of_direct_absorption_at_10_per_μm_eV": 3.42, "direct_absorption_at_589_nm_per_μm": 0, "efficiency_of_an_ideal_solar_cell_0.5_μm_thick_by_direct_absorption_percent": 8.3}, "structure": {"cell": {"a": 4.395, "b": 5.847, "c": 6.075, "alpha": 66.33, "beta": 78.28, "gamma": 89.91}, "sites": [["Si", "2i", 0.0006, 0.2602, 0.4987], ["As", "2i", 0.4016, 0.0789, 0.3075], ["S", "2i", 0.1311, 0.3933, 0.7529]], "relaxed_in": "r²SCAN+rVV10", "starting_structure": "a calculated one from the Alexandria database"}, "ground_state": {"method": "r²SCAN+rVV10", "program": "dft", "energy_above_hull_meV_per_atom": 67, "magnetic_order": "none"}, "notes_on_the_results": {"notes": ["Every transition is moved up by 0.51 eV, which makes the least direct gap 2.53 eV, as in HSE06. The band gap in HSE06 is 1.94 eV, and without phonons nothing is absorbed between the two.", "The transition across r²SCAN+rVV10's least direct gap, at a point near k = (0.24, −0.02, 0.39), is allowed: its Kane energy 2|p|²/m is 1.47 eV, as a mean over polarisations.", "Some polarisation reaches 1 per μm at 2.53 eV, and at 3.05 eV all of them do, a spread of 0.52 eV. The first polarisation lies nearly perpendicular to the bc plane and the last perpendicular to the ac plane, 86° apart.", "Up to 10 eV, the mean ε₂, smoothed, has a peak of 14 at 6.1 eV.", "The mean index rises by 0.3041 from 656 to 486 nm, for an Abbe number of 6.2, which doesn't count, since the crystal absorbs at or near those wavelengths.", "Sunlight (AM1.5G) offers 16.0 mA/cm² above the band gap of 1.94 eV, of which a film 500 nm thick on a mirror, with no reflection at its front, absorbs 5.6 by direct transitions. With only the radiative loss of a perfect absorber with that gap, a film's efficiency would be 8.3%. With so indirect a gap a real film also absorbs with a phonon's help, as silicon does, and could be far more efficient."]}, "run_times": {"this_property": ["HSE06 single point with band energies (6 atoms, 112 k-points, bands at 5 k-points): 12 s on 16 vCPUs (AMD EPYC).", "r²SCAN+rVV10 single point with independent-particle optics, 2 runs (6 atoms, 140 k-points): 13 s (1 k-point for the optics, 11 empty bands) and 2.0 min (27 empty bands) on 4 vCPUs (AMD EPYC).", "Together these used 12 vCPU-minutes."]}}